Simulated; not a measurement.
{"formula": "ZrCuSn", "space_group": "P6_3/mmc", "property": "relaxed structure and formation energy", "method": {"name": "r²SCAN", "program": "dft", "known_error": "On alloys and other crystals with few anions or none in our tests, it missed measured formation enthalpies by 0.05 eV per atom and volumes by 1.5% on average. Its competing phases and elements may have used any of our builds. Put on one zero, their energies agreed within 0.13 meV per atom in nine of ten, but about one magnetic run in fifty ended in another state."}, "notes": ["A learned potential took the relaxation's first steps, and DFT finished it. No distortion of lower symmetry was looked for, except any that an order of spins or orbitals brings, so the crystal may be unstable against one.", "The values with spin–orbit coupling rest on a further run, with no atom moved. All the others leave it out.", "The hull is built from a list of measured and predicted phases of these elements, in the same method. Most of those were relaxed by a learned potential and then loosely by DFT, which in a few left the potential's cell as it was.", "In our tests the cohesive energies of 22 transition metals missed by 0.4 eV per atom on average, and a compound carries its elements' errors in proportion.", "The states at the Fermi level are averaged over about 0.1 eV.", "The formation energy is relative to ω-Zr (lower in r²SCAN than its usual form), fcc Cu and grey Sn.", "r²SCAN puts grey tin, the reference for Sn, about 0.1 eV per atom too far below white tin, the metal (against the real difference in Mehl et al., arXiv:2010.07168). So a metal's formation energy can be about 0.1 eV too high for each Sn atom, as our fit to measured intermetallics also finds, with a wide scatter. That changes its energy above the hull only where elemental Sn is a competing phase."], "values": {"formation_energy_eV_per_atom": -0.413, "energy_above_hull_meV_per_atom": 20, "cohesive_energy_eV_per_atom": 4.69, "band_gap_eV": 0.0, "states_at_fermi_level_per_eV_per_atom": 0.33, "unenhanced_sommerfeld_coefficient_mJ_per_K2_per_mol_of_atoms": 0.77, "density_g_per_cm3": 8.14, "volume_Å3_per_atom": 18.6, "magnetic_order": "none", "formation_energy_with_spin_orbit_eV_per_atom": -0.413, "band_gap_with_spin_orbit_eV": 0.0, "states_at_fermi_level_with_spin_orbit_per_eV_per_atom": 0.33, "dimensions_of_bonding": 3, "is_polar": false, "nearest_neighbours_Å": {"Cu–Sn": 2.57, "Zr–Cu": 3.04}, "neighbours": {"Zr": "6 Cu at 3.04 Å, 6 Sn at 3.04 Å and 2 Zr at 3.25 Å", "Cu": "5 Sn (3 at 2.57 and 2 at 3.25 Å) and 6 Zr at 3.04 Å", "Sn": "5 Cu (3 at 2.57 and 2 at 3.25 Å) and 6 Zr at 3.04 Å"}, "lowest_mixture_of_other_formulas": [{"formula": "Cu2ZrSn", "space_group": "P6_3/mmc", "share_of_atoms": 0.667, "formation_energy_eV_per_atom": -0.309, "structure_is_from": "Alexandria"}, {"formula": "Zr5Sn4", "space_group": "P6_3/mcm", "share_of_atoms": 0.25, "formation_energy_eV_per_atom": -0.65, "structure_is_from": "the Materials Project"}, {"formula": "ZrSn2", "space_group": "Fddd", "share_of_atoms": 0.083, "formation_energy_eV_per_atom": -0.434, "structure_is_from": "the Materials Project"}], "energy_above_that_mixture_meV_per_atom": -8}, "structure": {"cell": {"a": 4.452, "c": 6.503}, "sites": [["Zr", "2a", 0, 0, 0], ["Cu", "2c", "1/3", "2/3", 0.25], ["Sn", "2d", "1/3", "2/3", 0.75]], "relaxed_in": "r²SCAN", "before_relaxation": {"source": "a calculated one from the Open Quantum Materials Database", "space_group": "P6_3/mmc", "cell": {"a": 4.483, "c": 6.497}, "sites": [["Zr", "2a", 0, 0, 0], ["Cu", "2c", "1/3", "2/3", 0.25], ["Sn", "2d", "1/3", "2/3", 0.75]]}}, "notes_on_the_results": {"notes": ["The crystal lies 20 meV per atom above another structure of this formula, one from the Materials Project in space group Pnma. That structure has a formation energy of −0.432 eV per atom and 18.6 Å³ per atom, and is listed with 12 atoms in its primitive cell. On its own mesh of k-points, that structure's gap is zero in r²SCAN. The Materials Project or the COD lists a sample in that space group.", "No lower state came from starting with parallel spins."]}, "run_times": {"relaxation_and_ground_state": ["The learned potential PET-MAD, first guess at the structure, which DFT may not use (6 atoms): 14 s on 4 vCPUs (AMD EPYC).", "r²SCAN single point, 5 runs (6 atoms): from 7 s (384 k-points, light settings) to 14 s (384 k-points, spin-polarised, light settings) on 4 vCPUs (Intel Xeon), summing to 57 s.", "r²SCAN relaxation (6 atoms, 486 k-points, 5 steps): 25 s on 4 vCPUs (Intel Xeon).", "r²SCAN relaxation (6 atoms, 968 k-points, 4 steps): 8 s on 16 vCPUs (Intel Xeon).", "r²SCAN single point with band energies (6 atoms, 486 k-points, bands at 174 k-points): 12 s on 4 vCPUs (Intel Xeon).", "r²SCAN single point with density of states (6 atoms, 245 k-points, 1,960-point k-mesh for the density of states): 15 s on 4 vCPUs (Intel Xeon).", "r²SCAN+SOC single point with density of states (6 atoms, 245 k-points, 1,960-point k-mesh for the density of states): 12 s on 16 vCPUs (Intel Xeon).", "Together these used 14 vCPU-minutes."]}}